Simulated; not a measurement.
{"step": "Co(CH2CHCH2)(CO)3* → Co(CO)3* + CH2CHCH2*", "covered_by": "CH3*, 8 in the cell, or 5.1 a nm²", "face": "CoSi(100)", "about": "Part of a network of reactions for the thermal atomic layer deposition of CoSi on itself. The slab was cut from the crystal at rev-vdW-DF2's lattice (a = 4.419 Å), and is 7.5 Å thick, with its lowest 50% of atoms held and Co and Si outermost. In rev-vdW-DF2 it had the lowest surface energy, by only 1 to 3%, of 29 endings of 6 low-index faces that aren't polar, each in its smallest cell, at chemical potentials midway between those of the film's equilibria with its two neighbouring solids. In rev-vdW-DF2's tests of this slab with Cl, CO and an adatom, a finer k-mesh than the energies' moved an energy of adsorption by up to 0.008 eV (0.5%), a wider cell (where the site was the same) by 0.005 eV (0.3%), and more held layers by 0.01 eV (0.7%), where the percentages are of those energies' mean size. The clean slab has no moment in rev-vdW-DF2, but r²SCAN+rVV10 has a magnetic state that is 20 meV an atom lower, which isn't used.", "method": "Plane-wave PAW DFT in our DFT code. rev-vdW-DF2 made the structures and vibrations, from starts that learned potentials proposed, and r²SCAN+rVV10, optB88-vdW and RPBE are single points on those structures. optB88-vdW is close kin to rev-vdW-DF2, so their agreement shows little. RPBE has no dispersion, so it binds large fragments too weakly, to the slab and to each other. A star marks what is adsorbed. Energies are electronic, with no zero-point energy unless they say so. PET-MAD ran with D3 dispersion. The slab is Co64Si64, with its lowest 64 atoms held, in a cell of 1.56 nm² by 25 Å, with a dipole correction. Its k-mesh is 2×2 shifted for structures and 2×2 shifted for energies, which are extrapolated from a Gaussian smearing of 0.2 eV. Each energy had a search for lower electronic states. rev-vdW-DF2's also tested for a magnet, and the other methods have spin only where it found one. In a bond or a structure the slab's atoms are marked (s) and the layer's (l), and z is from the slab's highest atom under the layer alone. Atoms count as bonded within 1.22 times the sum of their covalent radii plus 0.1 Å, and hollows of different stacking aren't told apart. Wavenumbers are with the slab held still, so by the reduced mass the stretch of a bond to one of its atoms is too low, by up to about half where that atom is much the lighter. The layer is held still too, so the stretch of a heavy atom's bond to one of its light atoms can be several times too low. The layer's copies are spectators, and whatever the equation names is added to them. Every structure has that same count, which stay whole on the slab but are arranged anew, and its energy is taken against the layer alone, as its own search arranged it, which needn't be the lowest way. What is added can squeeze the spectators into the rest of a small cell, which can cost more than on a wide face at this coverage. Only a metal atom that is added, bare or in a complex, may bond to spectators, and not if one of its ligands is their like. Any other bond to one counts as another species, and so as another step. Whether such a layer would form, or last at a process's temperature, isn't tested here. Each reactant and product is at its lowest found, in a cell of its own with the whole layer. But Co(CH2CHCH2)(CO)3* was sought by landing the free molecule, so a lower form may lie behind a barrier. A path may pass through such a form, and the values still count from the given one.", "the_layer_alone_in_rev-vdW-DF2": {"copies_by_their_bonds": {"C to 1 Co and 1 Si; H to 1 Co": 8}}, "search": "The learned potential PET-MAD began 32 scans, tried tops in 112 further arrangements of the spectators, and refined the lowest. DFT tried 4 of its lowest paths, and a lower one may exist. Moves between sites, of the spectators too, are taken to be faster than the step.", "known_errors": ["Against 15 barriers of small molecules on Ru, Rh, Ir and NiAl, derived from measurements (three are those of functionals that match molecular beams, one of them RPBE), the mean absolute error was 0.41 eV (46% of the mean size) in rev-vdW-DF2, 0.50 (55%) in r²SCAN+rVV10, 0.35 (39%) in optB88-vdW and 0.16 (18%) in RPBE. On average rev-vdW-DF2 put the 7 from the gas 0.56 eV (77%) too low, the 5 splittings on the surface 0.29 eV (31%) too low and the 3 recombinations 0.28 eV (22%) too high. In rev-vdW-DF2, 29 differences between them of over 0.2 eV (0.87 on average) were 58% off, and 86% had the right sign. So rev-vdW-DF2 missed our pass mark (0.2 eV and 25%, with differences under 50% off and 85% right in sign). RPBE met it. Trends between faces are barely tested. No measured case had a halogen, a precursor or a large ligand, or was on Mo or a silicide.", "In all 26 whole reactions that were checked against tabulated enthalpies (of metal halides, carbonyls and RuO₄), all four methods put the way from the gaseous precursor to the film too far uphill, by a mean 1.6 to 1.9 eV a molecule (47% to 57% of the mean size). Their spread doesn't show this error, and how it's shared among the steps is unknown.", "That check is of clean faces. Among spectators only two values were checked, water's binding among O on Ru and CO's barrier to burning among O on Rh (with 0.44 of a layer, against the measured 0.5), and the mean absolute error was 0.18 eV (20% of the mean size) in rev-vdW-DF2, 0.33 (37%) in r²SCAN+rVV10, 0.18 (21%) in optB88-vdW and 0.27 (30%) in RPBE. These are too few for a pass.", "A lower arrangement may exist. A fragment that is no step's reactant has seldom had such a start.", "Of 161 random states and tops on covered faces, a search twice as long from another seed found one lower by over 0.1 eV for 29 (18%), by 1.12 eV at most, and only a higher one for 25. It found one for 1 of the 2 that had none.", "In 14 random cases with no spin in the narrower cells, VASP's r²SCAN+rVV10 gave the saddles' heights over their two ends within 0.008 eV of this program's on average (1.0% of their mean size), and 0.04 eV at worst."], "outcome": "The top is a saddle that was converged on DFT's forces, with a negative curvature along its mode. DFT relaxations from its two sides gave the structures before and after it. Those could stop at 0.05 eV/Å, so either may be a shelf and no true minimum.", "top_above_the_reactants_eV": {"covered": {"rev-vdW-DF2": 1.7, "r²SCAN+rVV10": 2.01, "optB88-vdW": 1.61, "RPBE": 1.89, "range": "0.40 eV, 22% of their mean size (0.40 eV without RPBE)"}, "clean": {"rev-vdW-DF2": 1.17, "r²SCAN+rVV10": 1.34, "optB88-vdW": 1.11, "RPBE": 1.1}}, "top_above_the_free_molecule_eV": {"covered": {"rev-vdW-DF2": 0.48, "r²SCAN+rVV10": 0.69, "optB88-vdW": 0.22, "RPBE": 2.78, "range": "2.56 eV, 246% of their mean size (0.47 eV without RPBE)", "signs": "agree"}, "clean": {"rev-vdW-DF2": -0.84, "r²SCAN+rVV10": -1.0, "optB88-vdW": -0.83, "RPBE": 0.93}}, "rise_of_the_top_from_the_clean_face_eV": {"rev-vdW-DF2": 1.32, "r²SCAN+rVV10": 1.69, "optB88-vdW": 1.05, "RPBE": 1.85, "range": "0.80 eV, 54% of their mean size (0.64 eV without RPBE)", "signs": "agree"}, "entrance": "PET-MAD pressed the molecule through the layer onto the slab and lifted it off in several ways, and DFT relaxed only the highest point of the lowest one or two, with the height of its centre held and springs that keep its bonds from stretching far, which can raise it. A point whose layer then moved by over 0.8 Å is passed over, so the easiest way in may be lower. It lay 4.2 Å from the slab, and at 0.05 eV against the free molecule in rev-vdW-DF2. So no clear barrier over the gas was seen, but the potential may hide one further in. The layer moved by up to 0.3 Å in that relaxation, so a point further in may lie higher.", "rates": {"about": "By transition-state theory, at kT/h over the highest in free energy of the top and the two sides, with no tunnelling, diffusion or count of equivalent paths. Where two fragments meet, a constant is per site, and is to be multiplied by both coverages. The adsorbate's atoms vibrate harmonically on a rigid slab, with imaginary modes and those under 50 cm⁻¹ raised to that, which understates the entropy of what is loosely bound. They leave out the layer's own vibrations and the entropy of its arrangements. The products apart have no energy here, so no rise to them is counted.", "°C": [200, 300, 400], "forward": {"rev-vdW-DF2_zero_point_change_to_the_top_eV": -0.07, "rev-vdW-DF2_prefactor_over_the_top_at_300_°C_per_s": "5.9e+12", "log10_rate_constant_per_s": {"rev-vdW-DF2": [-4.6, -1.6, 0.6], "r²SCAN+rVV10": [-7.9, -4.3, -1.7], "optB88-vdW": [-3.8, -0.8, 1.2], "RPBE": [-6.7, -3.3, -0.8], "range": [4.1, 3.5, 2.9], "range_without_RPBE": [4.1, 3.5, 2.9]}}, "from_the_gas": {"about": "Of an ideal gas that is trapped at every collision, and then either leaves or takes this step, on 15 sites a nm². It assumes a free way to where the path begins, which may be a ready hole in the layer, so the real chance may be orders of magnitude lower.", "collisions_per_site_and_s_at_10_Pa": [6000.0, 5400.0, 5000.0], "log10_chance_per_collision_if_the_way_in_is_free": {"rev-vdW-DF2": [-11.6, -10.6, -9.9], "r²SCAN+rVV10": [-13.8, -12.5, -11.5], "optB88-vdW": [-8.8, -8.4, -8.0], "RPBE": [-36.1, -30.9, -27.2], "range": [27.3, 22.5, 19.2], "range_without_RPBE": [5.0, 4.1, 3.5]}}}, "in_rev-vdW-DF2": {"apart": {"Co(CH2CHCH2)(CO)3*": "Co to 1 Co and 1 Si; C to 1 Co; C to 1 Co and 1 Si; O to 1 Co"}, "along_the_path": {"before": {"eV_against_the_top_on_the_structures_mesh": -1.32, "parting_Co1–C5_Å": 2.2, "bonded": "Co to 2 Co and 1 Si; C to 1 Co (×2); C to 1 Co and 1 Si; O to 1 Si"}, "top": {"eV_against_the_top_on_the_structures_mesh": 0.0, "parting_Co1–C5_Å": 3.12, "bonded": "Co to 2 Co and 1 Si; C to 1 Co (×2); C to 1 Co and 1 Si; O to 1 Si"}, "after": {"eV_against_the_top_on_the_structures_mesh": -0.8, "parting_Co1–C5_Å": 4.19, "bonded": "Co to 2 Co and 1 Si; C to 1 Co and 1 Si (×2); H to 1 Co; O to 1 Si; C to 1 Co"}}, "at_the_top": {"bonds_to_the_slab_Å": {"Co1–Si(s)": [2.1], "Co1–Co(s)": [2.53, 2.58], "C2–Co(s)": [2.08], "C10–Co(s)": [1.95], "C10–Si(s)": [2.35], "O11–Si(s)": [1.88], "C14–Co(s)": [1.89]}, "own_bonds_Å": {"C2–C5": 1.46, "C5–C7": 1.35, "Co1–C10": 1.78, "C10–O11": 1.25, "Co1–C12": 1.77, "C12–O13": 1.16, "Co1–C14": 1.88, "C14–O15": 1.18}, "bader_charge_e": -1.45, "bader_charges_e": {"Co1": 0.18, "C2": -0.19, "C5": -0.01, "C7": -0.05, "C10": 0.43, "O11": -1.27, "C12": 0.88, "O13": -1.13, "C14": 0.73, "O15": -1.11}, "work_function_eV": {"the_layer_alone": 3.96, "with_it": 4.83}, "wavenumbers_cm-1": "160i 52 57 84 95 124 137 150 154 196 207 226 248 260 327 343 355 379 415 430 437 454 500 503 575 634 676 874 929 969 1006 1112 1172 1276 1359 1413 1458 1566 1784 1934 2865 2956 3032 3048 3135", "to_the_nearest_spectators_Å": ["H3–H(l) 1.97", "O15–H(l) 2.19", "O15–H(l) 2.29"], "structure_Å": "Co1 0.00 0.00 1.51; C2 -2.39 2.59 1.93; H3 -3.45 2.90 2.03; H4 -1.79 3.51 1.92; C5 -2.09 1.72 3.06; H6 -2.81 0.92 3.26; C7 -1.02 1.86 3.88; H8 -0.87 1.21 4.74; H9 -0.28 2.65 3.72; C10 0.93 1.49 1.23; O11 1.78 2.28 1.70; C12 -0.90 -0.90 2.74; O13 -1.45 -1.58 3.50; C14 1.62 -0.94 1.73; O15 2.31 -1.06 2.68; Co(s) 0.63 1.21 -0.68; Si(s) -1.07 -0.56 -0.21; Co(s) 1.38 -1.39 -0.09; Co(s) -1.90 1.78 0.07; Si(s) 2.42 2.85 0.02; H(l) -3.85 4.81 2.29; H(l) 4.36 -0.32 2.48; H(l) 2.58 -3.34 2.65"}}, "notes": ["In RPBE the reactant lies above the free molecule at this structure, so barriers and rates from that state mean little there."], "doubts": ["Some of these results are doubtful; see the notes after them."], "notes_on_the_results": {"doubts": ["Co(CH2CHCH2)(CO)3* on the clean face has a moment, but r²SCAN+rVV10 would make the whole slab a magnet. So that method ran without spin, and its energy includes rev-vdW-DF2's change with spin, of -0.00 eV.", "In rev-vdW-DF2 2 of 6 starts of Co(CH2CHCH2)(CO)3* on the clean face didn't stay as they were. The lowest of those became Co(CH2CHCH2)(CO)2* + CO*, 0.00 eV below the given state, which may be short-lived."]}, "run_times": ["a search for a fragment's layers with the learned potential PET-MAD (224 atoms): 8,632 s on 16 vCPUs (AMD EPYC).", "anneals by molecular dynamics, and relaxations with a learned potential, and not DFT (160 atoms): 104 s on one shared H100.", "relaxations with a learned potential, and not DFT (160 atoms): 1 s on one shared H100.", "rev-vdW-DF2 relaxation of a slab in our DFT code, 4 runs (160 atoms): 235 to 593 s each on 16 vCPUs (Intel Xeon).", "rev-vdW-DF2 single point on a slab in our DFT code, with a search for lower electronic states, 3 runs (160 to 175 atoms): 53 to 5,183 s each on 16 vCPUs (AMD EPYC, Intel Xeon).", "a search for a fragment's poses with the learned potential PET-MAD (143 atoms): 3,067 s on 16 vCPUs (AMD EPYC).", "a search for a step's saddles with the learned potential PET-MAD, 2 runs (143 to 175 atoms): 5,244 to 5,277 s each on 16 vCPUs (AMD EPYC).", "a search for a fragment's poses among spectators with the learned potential PET-MAD (175 atoms): 1,759 s on 16 vCPUs (AMD EPYC).", "rev-vdW-DF2 search for a saddle and its ends in our DFT code, with the learned potential PET-MAD choosing the steps (175 atoms): 17,198 s on 16 vCPUs (Intel Xeon).", "r²SCAN+rVV10 single point on a slab in our DFT code, with a search for lower electronic states, 2 runs (160 to 175 atoms): 225 to 555 s each on 16 vCPUs (AMD EPYC, Intel Xeon).", "optB88-vdW single point on a slab in our DFT code, with a search for lower electronic states, 2 runs (160 to 175 atoms): 52 to 102 s each on 16 vCPUs (AMD EPYC, Intel Xeon).", "RPBE single point on a slab in our DFT code, with a search for lower electronic states, 2 runs (160 to 175 atoms): 97 to 158 s each on 16 vCPUs (Intel Xeon).", "rev-vdW-DF2 force constants of an adsorbate by finite differences in our DFT code, 3 runs (175 atoms): 1,002 to 1,226 s each on 16 vCPUs (AMD EPYC, Intel Xeon)."]}